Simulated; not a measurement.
{"formula": "Ag3Sc3HfTe8", "space_group": "R-3m", "property": "effective masses", "method": {"name": "r²SCAN+rVV10 without spin–orbit coupling or phonons, as the bare bands' conductivity masses, averaged over each edge's carriers at 300 K", "program": "The DFT code and BoltzTraP2 26.3.1", "known_error": "In our tests against HSE06 with spin–orbit coupling, r²SCAN's mean masses were 8% off for the electrons of 12 semiconductors and 13% off for the holes of nine, which were mostly too light."}, "notes": ["A carrier's mass is the harmonic mean over directions.", "The distance to the next band is the least at one k-point, among the states within 0.1 eV of the edge.", "Spin–orbit coupling on its heavy atoms can change the masses markedly.", "Spin–orbit coupling splits a degenerate valence top, and can make the holes' density-of-states mass lighter.", "Coordinates of k are in the reciprocal axes of the conventional cell.", "The remaining notes are on the crystal's structure and ground state.", "The ground state's two gaps alone don't show whether spin–orbit coupling has inverted the bands.", "r²SCAN+rVV10 puts Cu's and Ag's filled d levels too high, so such a compound's gap is typically 0.6 to 1.1 eV too narrow, and can close.", "With spin–orbit coupling a gap in r²SCAN+rVV10 is usually too narrow, unless the bands are inverted, so it needn't be nearer the real one than the gap without."], "structure": {"cell": {"a": 8.287, "c": 21.078}, "sites": [["Ag", "9d", 0.5, 0, 0.5], ["Sc", "9e", 0.5, 0, 0], ["Hf", "3a", 0, 0, 0], ["Te", "6c", 0, 0, 0.2527], ["Te", "18h", 0.1657, 0.8343, 0.0799]], "relaxed_in": "r²SCAN+rVV10", "starting_structure": "a calculated one from the Alexandria database"}, "values": {"electron_mass_mₑ": 0.65, "electron_masses_by_direction_mₑ": {"in the ab plane": 0.75, "along c": 0.51}, "electron_density_of_states_mass_mₑ": 1.0, "effective_density_of_conduction_states_at_300_K_per_cm3": 2.5e+19, "conduction_bottom_at": "Γ", "distance_to_the_next_conduction_band_eV": 0.0, "hole_mass_mₑ": 0.25, "hole_masses_by_direction_mₑ": {"in the ab plane": 0.18, "along c": 0.98}, "hole_density_of_states_mass_mₑ": 0.56, "effective_density_of_valence_states_at_300_K_per_cm3": 1.1e+19, "valence_top_at": "zone-boundary point k = (0, 0, 1.5)", "distance_to_the_next_valence_band_eV": 0.0}, "ground_state": {"method": "r²SCAN+rVV10", "program": "dft", "energy_above_hull_meV_per_atom": 61, "magnetic_order": "none"}, "notes_on_the_results": {"notes": ["Two bands meet at the conduction bottom, to within 5 meV.", "Two bands meet at the valence top, to within 5 meV."]}, "run_times": {"this_property": ["r²SCAN+rVV10 single point with band energies, 6 runs (15 atoms, 4×4×4 k-mesh): from 9 s (bands at 19 k-points) to 44 s (bands at 320 k-points) on 16 vCPUs (AMD EPYC), summing to 3.0 min.", "BoltzTraP2, band interpolation and Boltzmann transport (15 atoms, 5 bands, 615 irreducible k-points): 8 s on 4 vCPUs (Intel Xeon).", "Together these used 49 vCPU-minutes."]}}